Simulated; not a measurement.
{"formula": "C22H22CuN8O4", "space_group": "P-1", "property": "effective masses", "method": {"name": "r²SCAN+rVV10 without spin–orbit coupling or phonons, as the bare bands' conductivity masses, averaged over each edge's carriers at 300 K", "program": "The DFT code and BoltzTraP2 26.3.1"}, "notes": ["A carrier's mass is the harmonic mean over directions.", "The distance to the next band is the least at one k-point, among the states within 0.1 eV of the edge.", "A density-of-states mass is that of one band with both spins which would hold as many carriers.", "The moments are held in their order, which a real crystal may have lost at 300 K. Another order, even of nearly the same energy, can halve or double a heavy mass.", "Values are capped at 50 mₑ. A heavier mass is only rough, and the interpolation's noise can make it far too light.", "Coordinates of k are in the reciprocal axes of the conventional cell.", "The remaining notes are on the crystal's structure and ground state.", "Without a U, the gap in r²SCAN+rVV10 of a compound with moments on an open d shell can be several times too narrow.", "r²SCAN+rVV10 can choose the wrong magnetic order, or give one to a crystal that really has none."], "caution": "Some of these results are doubtful; see the notes after them.", "structure": {"cell": {"a": 4.876, "b": 10.882, "c": 11.55, "alpha": 113.38, "beta": 102.51, "gamma": 89.67}, "sites": [["Cu", "1a", 0, 0, 0], ["C", "2i", 0.0595, 0.3452, 0.805], ["C", "2i", 0.1109, 0.2706, 0.6829], ["C", "2i", 0.1916, 0.9158, 0.3486], ["C", "2i", 0.192, 0.4737, 0.8769], ["C", "2i", 0.3042, 0.9205, 0.7886], ["C", "2i", 0.2922, 0.3271, 0.6342], ["C", "2i", 0.3765, 0.5297, 0.8303], ["C", "2i", 0.3605, 0.8176, 0.6657], ["C", "2i", 0.4075, 0.1395, 0.936], ["C", "2i", 0.425, 0.4546, 0.7072], ["C", "2i", 0.4851, 0.3372, 0.0921], ["O", "2i", -0.0027, 0.1443, 0.6055], ["O", "2i", 0.4289, 0.7418, 0.0168], ["N", "2i", 0.1261, 0.8907, 0.8457], ["N", "2i", 0.2323, 0.1504, 0.0123], ["N", "2i", 0.2829, 0.2769, 0.1121], ["N", "2i", 0.449, 0.0411, 0.831], ["H", "2i", 0.0813, 0.6965, 0.1564], ["H", "2i", 0.0887, 0.9205, 0.257], ["H", "2i", 0.041, 0.7938, 0.8017], ["H", "2i", 0.1562, 0.5323, 0.9719], ["H", "2i", 0.2524, 1.0167, 0.4235], ["H", "2i", 0.2669, 0.7176, 0.6428], ["H", "2i", 0.3771, 0.86, 0.3355], ["H", "2i", 0.2742, 0.8472, 0.5859], ["H", "2i", 0.3276, 0.2678, 0.539], ["H", "2i", 0.4119, 0.1845, 0.3241], ["H", "2i", 0.4312, 0.5028, 0.3295]], "relaxed_in": "r²SCAN+rVV10", "starting_structure": "a measured one from the Crystallography Open Database"}, "values": {"electron_mass_mₑ": "over 50", "electron_masses_by_direction_mₑ": {"at 17° from [110]": "over 50", "at 6° from [1−1−1]": "over 50", "at 23° from [101]": "over 50"}, "electron_density_of_states_mass_mₑ": 14, "effective_density_of_conduction_states_at_300_K_per_cm3": 1.4e+21, "conduction_bottom_at": "zone-boundary point k = (0, 0.5, −0.5)", "distance_to_the_next_conduction_band_of_its_spin_eV": 0.68, "distance_to_the_conduction_bottom_of_the_other_spin_eV": 0.67, "hole_mass_mₑ": "over 50", "hole_masses_by_direction_mₑ": {"at 7° from [110]": "over 50", "at 21° from [1−1−1]": "over 50", "at 12° from [101]": "over 50"}, "hole_density_of_states_mass_mₑ": 12, "effective_density_of_valence_states_at_300_K_per_cm3": 1e+21, "valence_top_at": "zone-boundary point k = (0, 0, 0.5)", "distance_to_the_next_valence_band_of_its_spin_eV": 0.33, "distance_to_the_valence_top_of_the_other_spin_eV": 0.23}, "ground_state": {"method": "r²SCAN+rVV10", "program": "dft", "energy_above_hull_meV_per_atom": 243, "magnetic_order": "ferromagnetic", "kind_of_order_is_decided_in_this_method": false}, "notes_on_the_results": {"notes": ["Electrons, whose edge lies at the zone-boundary point k = (0, 0.5, −0.5): 810 mₑ at 17° from [110], 2600 at 6° from [1−1−1] and 5700 at 23° from [101], with a harmonic mean of 1700. Their density-of-states mass, that of one band with both spins which would hold as many carriers as all their valleys do, is 14.5 mₑ. At the edge's own wavevector, the next band of its spin lies 0.68 eV higher. Among the states within 0.1 eV of the edge, that vertical distance is no smaller. The other spin's edge lies about 0.67 eV higher.", "Holes, whose edge lies at the zone-boundary point k = (0, 0, 0.5): 96 mₑ at 7° from [110], 520 at 21° from [1−1−1] and 680 at 12° from [101], with a harmonic mean of 220. Their density-of-states mass, that of one band with both spins which would hold as many carriers as all their valleys do, is 12.0 mₑ. At the edge's own wavevector, the next band of its spin lies 0.43 eV lower. Among the states within 0.1 eV of the edge, that vertical distance falls to about 0.33 eV. The other spin's edge lies about 0.23 eV lower.", "HSE06 puts the valence top near k = (−0.36, 0.4, 0.05), so the holes' masses may differ from these.", "The gap of these bands, 1.90 eV, is well under HSE06's, 3.60, but HSE06 can overstate the gaps of such compounds, so either may be the nearer.", "The remaining notes are on the crystal's structure and ground state.", "Its volume ends 6% smaller than in the measured structure from which it began. The calculation leaves out thermal and zero-point expansion.", "The magnetic order is undecided, since the lowest states are too close to rank with confidence."], "on_the_method": {"known_error": "We have no test on magnets or on crystals of molecules or on bands as narrow as its electrons' and holes', whose masses depend strongly on the functional, and whose real carriers often hop as small polarons."}}, "run_times": {"this_property": ["r²SCAN+rVV10 single point with band energies, 4 runs (57 atoms, 96 k-points, spin-polarised): from 39 s (bands at 40 k-points) to 1.9 min (bands at 320 k-points) on 16 vCPUs, summing to 5.7 min.", "BoltzTraP2, band interpolation and Boltzmann transport (57 atoms, 6 bands, 58 irreducible k-points): 4 s on 4 vCPUs (Intel Xeon).", "Together these used 91 vCPU-minutes."]}}